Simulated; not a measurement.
{"formula": "C26H22Cu3N8O10", "space_group": "P-1", "property": "band gap", "method": {"name": "HSE06, without phonons or spin–orbit coupling", "program": "dft", "known_error": "In our tests on nine magnetic oxides of copper, HSE06's gap was always wider than the measured one, by 1.4 eV on average."}, "notes": ["Excitations within a partly filled d shell can absorb light far below this gap.", "Coordinates of k are in the reciprocal axes of the conventional cell.", "The remaining notes are on the crystal's structure and ground state.", "r²SCAN binds monovalent Cu in oxides too weakly against divalent Cu and the metal, by about 0.1 eV for each Cu atom in our test against measurement. So it makes Cu₂O unstable against CuO and Cu, though the real one is stable.", "r²SCAN+rVV10 can choose the wrong magnetic order, or give one to a crystal that really has none."], "caution": "The crystal's structure or ground state is in some doubt; see the notes after the results.", "structure": {"cell": {"a": 7.758, "b": 9.611, "c": 10.198, "alpha": 107.8, "beta": 110.1, "gamma": 95.16}, "sites": [["Cu", "1a", 0, 0, 0], ["Cu", "2i", 0.1038, 0.7423, 0.3485], ["C", "2i", 0.0227, 0.3599, 0.4523], ["C", "2i", 0.0842, 0.4662, 0.4037], ["C", "2i", 0.1273, 0.4249, 0.9708], ["C", "2i", 0.168, 0.5301, 0.1103], ["C", "2i", 0.186, 0.0955, 0.7552], ["C", "2i", 0.2858, 0.8139, 0.0244], ["C", "2i", 0.3189, 0.2135, 0.1986], ["C", "2i", 0.3348, 0.0406, 0.4619], ["C", "2i", 0.3833, 0.0688, 0.1587], ["C", "2i", 0.3875, 0.0825, 0.82], ["C", "2i", 0.4309, 0.9415, 0.7854], ["C", "2i", 0.4672, 0.793, 0.0836], ["C", "2i", 0.502, 0.1451, 0.5278], ["O", "2i", 0.0656, 0.0106, 0.7665], ["O", "2i", 0.1421, 0.2026, 0.1322], ["O", "2i", 0.1565, 0.1928, 0.6936], ["O", "2i", 0.3751, 0.4906, 0.8073], ["O", "2i", 0.4332, 0.3302, 0.2908], ["N", "2i", 0.0411, 0.6062, 0.1409], ["N", "2i", 0.0612, 0.6075, 0.4499], ["N", "2i", 0.2449, 0.9484, 0.0642], ["N", "2i", 0.33, 0.8936, 0.4332], ["H", "2i", 0.0381, 0.2455, 0.4105], ["H", "2i", 0.1524, 0.4362, 0.3256], ["H", "2i", 0.1695, 0.7219, 0.9438], ["H", "2i", 0.2316, 0.3658, 0.948], ["H", "2i", 0.2002, 0.0713, 0.4283], ["H", "2i", 0.3056, 0.5533, 0.1984], ["H", "2i", 0.3089, 0.3883, 0.7436], ["H", "2i", 0.3235, 0.8408, 0.7128], ["H", "2i", 0.4163, 0.5381, 0.7485], ["H", "2i", 0.4914, 0.6805, 0.0519], ["H", "2i", 0.5024, 0.2625, 0.5467]], "relaxed_in": "r²SCAN+rVV10", "starting_structure": "a measured one from the Crystallography Open Database"}, "values": {"band_gap_eV": 2.56, "gap_type": "direct", "valence_top_at": "Γ", "conduction_bottom_at": "Γ", "least_direct_gap_eV": 2.56, "sizes_of_the_largest_moments_within_atomic_spheres_μB": {"Cu": 0.74}}, "ground_state": {"method": "r²SCAN+rVV10", "program": "dft", "energy_above_hull_meV_per_atom": 229, "band_gap_eV": 1.27, "magnetic_order": "ferromagnetic", "kind_of_order_is_decided_in_this_method": false}, "notes_on_the_results": {"notes": ["Both edges belong to the majority spin.", "The valence bands are as high at the zone-boundary point k = (0.5, −0.5, 0), to within 0.01 eV.", "The conduction bands are as low at the zone-boundary point k = (0.5, 0.5, −0.5), to within 0.01 eV.", "The remaining notes are on the crystal's structure and ground state.", "Its volume ends 6% smaller than in the measured structure from which it began.", "The magnetic order is undecided, since the lowest states are too close to rank with confidence. The spins lie 7.8 Å or more apart and hardly couple, so they would be paramagnetic at all but the lowest temperatures."]}, "run_times": {"this_property": ["HSE06 single point with band energies (69 atoms, 12 k-points, bands at 7 k-points, spin-polarised): 62 s on 32 vCPUs (AMD EPYC)."]}}